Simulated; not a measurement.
{"formula": "WO3", "space_group": "P6_3/mcm", "property": "orbital make-up of the electronic states", "method": {"name": "r²SCAN, with Löwdin's projections of the states", "program": "our DFT code", "known_error": "In our tests on 61 crystals, our DFT code and VASP agreed within 0.05 eV on a centre and 1 point on a share nine times in ten, but another choice of orbitals often changes a share by 10 to 60% of itself, and typically moves a centre by 0.1 eV, or by 0.3 for an early metal's d and 0.7 for a metal's p."}, "notes": ["Our DFT code projects the states on free atoms' orbitals, made orthogonal by Löwdin's method, and our own script averages over energy, so counts and shares are approximate.", "A shell's centre is the mean energy of the middle 80% of its filled states, over all its element's atoms, and its marks are the means around their 10% and 90% points. Its count includes its share of the bonds, so a formally empty shell has one too.", "What a shell has below the lowest energy that is counted, as in the 2s bands of N, O and F, is left out, so its count can be short.", "Energies are from the valence-band top, and states are counted down to −12 eV. A shell may have gaps between its marks, so its centre is a mean and needn't be a level. Weight in a distant band can pull a mark far out, and the centre too.", "The shares of the highest filled and the lowest empty state are means over any states that are degenerate with them. Those within 0.3 eV can differ, since a flatter band nearby can outweigh that state.", "The rest of the states lies in shells that aren't named, such as most elements' outer s, or in no orbital, as between the atoms. Most metals' empty p shells aren't projected on, so their neighbours' counts and shares take in part of that weight.", "These states are calculated without spin–orbit coupling, which would split W 5d.", "The remaining notes are on the crystal's structure and ground state.", "The gap in r²SCAN is typically 20 to 30% too narrow, by our tests."], "caution": "The crystal's structure or ground state is in some doubt; see the notes after the results.", "structure": {"cell": {"a": 7.453, "c": 7.498}, "sites": [["W", "6g", 0.464, 0, 0.25], ["O", "6f", 0.5, 0, 0], ["O", "12j", 0.2076, 0.7841, 0.25]], "relaxed_in": "r²SCAN", "starting_structure": "a calculated one from the Materials Project"}, "values": {"filled_shells": {"W 5d": {"electrons_per_atom": 3.0, "centre_eV": -4.49, "lower_mark_eV": -6.5, "upper_mark_eV": -2.7}, "O 2p": {"electrons_per_atom": 4.8, "centre_eV": -2.83, "lower_mark_eV": -5.8, "upper_mark_eV": -0.8}}, "shares_within_0.3_eV_of_the_valence_band_top_percent": {"O 2p": 99, "the rest": 1}, "shares_within_0.3_eV_of_the_conduction_band_bottom_percent": {"W 5d": 87, "O 2p": 11, "the rest": 2}, "shares_of_the_highest_filled_state_percent": {"O 2p": 100}, "shares_of_the_lowest_empty_state_percent": {"W 5d": 92, "O 2p": 6, "the rest": 2}}, "ground_state": {"method": "r²SCAN", "program": "our DFT code", "energy_above_hull_meV_per_atom": 15, "magnetic_order": "none"}, "notes_on_the_results": {"notes": ["The remaining notes are on the crystal's structure and ground state.", "The crystal lies 15 meV per atom above another structure of this formula, a measured one (COD 2106293) in space group P-1."]}, "run_times": {"this_property": ["Our DFT code, r²SCAN single point with density of states (24 atoms, 4×4×4 k-mesh, 648-point k-mesh for the density of states): 20 s on 16 vCPUs (AMD EPYC)."]}}